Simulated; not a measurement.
{"formula": "Pd5Au2", "space_group": "C2/c", "property": "Bader charges", "method": {"name": "r²SCAN, with Bader's analysis of the density", "program": "our DFT code", "known_error": "In our tests on over 100 crystals, our DFT code's and VASP's mean charges of an element differed by 0.01 e in the median, and by about 0.3 e at most, in perchlorates, where our DFT code's match a calculation with all the electrons."}, "notes": ["A Bader charge is not an oxidation state: in a salt it's usually smaller, and in an alloy it also counts how the atoms share the space.", "Our own script averages the atoms' charges, and gives any maximum of the density on a bond between two like atoms of a non-metal or metalloid to those atoms.", "Electrons between the atoms, as in an electride, count as an atom's unless the density has a maximum there.", "The values leave out spin–orbit coupling."], "caution": "The crystal's structure or ground state is in some doubt; see the notes after the results.", "values": {"mean_charges_e": {"Pd": 0.05, "Au": -0.12}, "mean_basin_volumes_Å3": {"Pd": 15.1, "Au": 17.2}}, "structure": {"cell": {"a": 12.549, "b": 4.837, "c": 7.258, "beta": 91.91}, "sites": [["Pd", "4e", 0, 0.1644, 0.25], ["Pd", "8f", 0.1452, 0.1657, 0.965], ["Pd", "8f", 0.2151, 0.3328, 0.3195], ["Au", "8f", 0.0731, 0.3323, 0.6061]], "relaxed_in": "r²SCAN", "starting_structure": "a calculated one from the Alexandria database"}, "ground_state": {"method": "r²SCAN", "program": "our DFT code", "energy_above_hull_meV_per_atom": 39, "magnetic_order": "ferromagnetic"}, "notes_on_the_results": {"notes": ["The remaining notes are on the crystal's structure and ground state.", "DFT often gives a metal weak moments that the real one lacks, so this one's may not be real."]}, "run_times": {"this_property": ["Our DFT code, r²SCAN single point with Bader charges (14 atoms, 400 k-points, spin-polarised): 2.1 min on 16 vCPUs (Intel Xeon)."]}}